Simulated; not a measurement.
{"formula": "Gd3CuSiS7", "space_group": "P6_3", "property": "relaxed structure and formation energy", "method": {"name": "r²SCAN", "program": "dft", "known_error": "On compounds other than oxides and halides in our tests, it missed measured formation enthalpies by 0.06 eV per atom and volumes by 1.6% on average. Its competing phases and elements may have used any of our builds. Put on one zero, their energies agreed within 0.13 meV per atom in nine of ten, but about one magnetic run in fifty ended in another state."}, "notes": ["A learned potential took the relaxation's first steps, and DFT finished it. No distortion of lower symmetry was looked for, except any that an order of spins or orbitals brings, so the crystal may be unstable against one.", "The hull is built from a list of measured and predicted phases of these elements, in the same method. Most of those were relaxed by a learned potential and then loosely by DFT, which in a few left the potential's cell as it was.", "In our tests the cohesive energies of 22 transition metals missed by 0.4 eV per atom on average, and a compound carries its elements' errors in proportion.", "A label such as S1 counts that element's sites, in the structure's order.", "Our list of phases has no other structure of this formula, so none was compared.", "The gap in r²SCAN is typically 20 to 30% too narrow, by our tests.", "r²SCAN can choose the wrong magnetic order, or give one to a crystal that really has none."], "caution": "Some of these results are doubtful; see the notes after them.", "structure": {"cell": {"a": 9.976, "c": 5.72}, "sites": [["Gd", "6c", 0.1271, 0.3571, 0], ["Cu", "2a", 0, 0, 0.4634], ["Si", "2b", "1/3", "2/3", 0.5888], ["S", "2b", "1/3", "2/3", 0.2217], ["S", "6c", 0.0911, 0.2544, 0.4771], ["S", "6c", 0.1088, 0.5851, 0.7349]], "relaxed_in": "r²SCAN", "before_relaxation": {"source": "a calculated one from the Materials Project", "space_group": "P6_3", "cell": {"a": 10.004, "c": 5.725}, "sites": [["Gd", "6c", 0.1266, 0.3571, 0], ["Cu", "2a", 0, 0, 0.4641], ["Si", "2b", "1/3", "2/3", 0.5873], ["S", "2b", "1/3", "2/3", 0.2186], ["S", "6c", 0.0908, 0.2558, 0.4807], ["S", "6c", 0.1087, 0.5851, 0.7344]]}}, "values": {"formation_energy_eV_per_atom": -1.762, "energy_above_hull_meV_per_atom": 0, "cohesive_energy_eV_per_atom": 5.2, "band_gap_eV": 1.9, "gap_is_direct": false, "least_direct_gap_eV": 2.08, "density_g_per_cm3": 5.31, "volume_Å3_per_atom": 20.54, "magnetic_order": "ferrimagnetic", "kind_of_order_is_decided_in_this_method": false, "net_moment_μB_per_formula_unit": 7.0, "dimensions_of_bonding": 3, "is_polar": true, "nearest_neighbours_Å": {"Si–S": 2.1, "Cu–S": 2.23, "Gd–S": 2.79}, "neighbours": {"Gd": "8 S at 2.79 to 3.12 Å and 1 Cu at 3.13 Å", "Cu": "3 S at 2.23 Å, 2 Cu at 2.86 Å and 3 Gd at 3.13 Å [CuS₃ trigonal plane]", "Si": "4 S (1 at 2.10 and 3 at 2.13 Å) [SiS₄ tetrahedron, angles 106 to 113°]", "S1": "1 Si at 2.10 Å and 3 Gd at 3.00 Å", "S2": "1 Cu at 2.23 Å and 4 Gd at 2.79 to 3.12 Å", "S3": "1 Si at 2.13 Å and 3 Gd (1 at 2.81, 1 at 2.92 and 1 at 3.01 Å)"}, "shortest_distances_of_other_pairs_Å": {"Gd–Si": 3.6}, "lowest_mixture_of_other_formulas": [{"formula": "Gd2S3", "space_group": "Pnma", "share_of_atoms": 0.44, "formation_energy_eV_per_atom": -2.356, "structure_is_from": "the Materials Project"}, {"formula": "Gd4Si3S12", "space_group": "P2_1/c", "share_of_atoms": 0.352, "formation_energy_eV_per_atom": -1.624, "structure_is_from": "the Materials Project"}, {"formula": "Cu5Si2S7", "space_group": "C2", "share_of_atoms": 0.194, "formation_energy_eV_per_atom": -0.55, "structure_is_by_analogy": true}, {"formula": "Cu", "share_of_atoms": 0.014}], "energy_above_that_mixture_meV_per_atom": -47}, "notes_on_the_results": {"notes": ["Through its 8 S, Gd shares faces with 2 Gd, edges with 4 Gd, 1 Cu and 1 Si, and corners with 6 Gd, 2 Cu and 2 Si. Through its 3 S, Cu shares edges with 3 Gd, and corners with 6 Gd. Through its 4 S, Si shares edges with 3 Gd, and corners with 6 Gd.", "The formation energy is relative to ferromagnetic hcp Gd, fcc Cu, diamond Si and orthorhombic S₈.", "The Cu₅Si₂S₇ in the mixture lies 8 meV per atom below a measured form, which is in space group Cc (COD 2107232).", "The relaxed crystal is itself among the listed phases, one from the Materials Project, and the Materials Project or the COD lists a sample in its space group.", "The magnetic order is undecided, since the lowest states are too close to rank with confidence.", "The gap depends on the order: in r²SCAN and on the same k-points, another state, with opposed spins and no net moment, has a gap that is 0.05 eV wider.", "The band gap is indirect, from a point near k = (0, 0, 0.29) to a point near k = (0.27, 0.37, 0). Both edges of the gap belong to the majority spin. The least direct gap within one spin lies at a point near k = (0.32, 0.22, 0). Here k is in the reciprocal axes of the conventional cell."]}, "run_times": {"relaxation_and_ground_state": ["The learned potential PET-OMat, first guess at the structure, which DFT may not use (24 atoms): 8 s on 4 vCPUs (AMD EPYC).", "r²SCAN single point, 2 runs (24 atoms, 36 k-points, spin-polarised): 49 s (light settings) and 67 s on 4 vCPUs (AMD EPYC).", "r²SCAN single point, 18 runs (spin-polarised): from 19 s (24 atoms, 36 k-points, light settings) to 3.5 min (48 atoms, 4×4×4 k-mesh) on 16 vCPUs (AMD EPYC), summing to 16 min.", "r²SCAN relaxation (24 atoms, 36 k-points, spin-polarised, 6 steps): 43 s on 16 vCPUs (AMD EPYC).", "r²SCAN single point with band energies, 3 runs (24 atoms, 128 k-points, spin-polarised): from 88 s (bands at 28 k-points) to 2.5 min (bands at 110 k-points) on 16 vCPUs (AMD EPYC), summing to 5.8 min.", "Together these used 6.1 vCPU-hours."]}}